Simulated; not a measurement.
{"formula": "Ca2AgMnCl8", "space_group": "P2/m", "property": "relaxed structure and formation energy", "method": {"name": "r²SCAN+U+rVV10 (U = 1.7 eV on Mn)", "program": "dft", "known_error": "On oxides and halides with a U in our tests, it missed measured formation enthalpies by 0.03 eV per atom and volumes by 2% on average. Its competing phases and elements may have used any of our builds. Put on one zero, their energies agreed within 0.13 meV per atom in nine of ten, but about one magnetic run in fifty ended in another state."}, "notes": ["A learned potential took the relaxation's first steps, and DFT finished it. No distortion of lower symmetry was looked for, except any that an order of spins or orbitals brings, so the crystal may be unstable against one.", "The hull is built from a list of measured and predicted phases of these elements, in the same method. Most of those were relaxed by a learned potential and then loosely by DFT, which in a few left the potential's cell as it was.", "The energies of the metals with a U, and of O₂, F₂ and Cl₂, each have a shift that is fitted to measured formation enthalpies.", "The states at the Fermi level are averaged over about 0.1 eV.", "A label such as Cl1 counts that element's sites, in the structure's order.", "The formation energy is relative to fcc Ag, fcc Ca, Mn's fitted energy and Cl₂'s fitted energy.", "Our list of phases has no other structure of this formula, so none was compared.", "r²SCAN+U+rVV10 can choose the wrong magnetic order, or give one to a crystal that really has none."], "caution": "Some of these results are doubtful; see the notes after them.", "structure": {"cell": {"a": 5.981, "b": 7.994, "c": 6.238, "beta": 89.25}, "sites": [["Ag", "1a", 0, 0, 0], ["Ca", "2l", 0.5, 0.2534, 0.5], ["Mn", "1b", 0, 0.5, 0], ["Cl", "2m", 0.2548, 0, 0.671], ["Cl", "2n", 0.2474, 0.5, 0.6683], ["Cl", "4o", 0.2254, 0.2654, 0.1521]], "relaxed_in": "r²SCAN+U+rVV10 (U = 1.7 eV on Mn)", "before_relaxation": {"source": "a calculated one from the Alexandria database", "space_group": "P2/m", "cell": {"a": 6.084, "b": 8.077, "c": 6.463, "beta": 90.71}, "sites": [["Ag", "1a", 0, 0, 0], ["Ca", "2l", 0.5, 0.2553, 0.5], ["Mn", "1b", 0, 0.5, 0], ["Cl", "2m", 0.2829, 0, 0.6811], ["Cl", "2n", 0.2568, 0.5, 0.6696], ["Cl", "4o", 0.2123, 0.2925, 0.147]]}}, "values": {"formation_energy_eV_per_atom": -1.849, "energy_above_hull_meV_per_atom": 52, "band_gap_eV": 0.0, "states_at_fermi_level_per_eV_per_atom": 0.38, "unenhanced_sommerfeld_coefficient_mJ_per_K2_per_mol_of_atoms": 0.91, "density_g_per_cm3": 2.93, "volume_Å3_per_atom": 24.85, "magnetic_order": "ferrimagnetic", "kind_of_order_is_decided_in_this_method": true, "net_moment_μB_per_formula_unit": 4.0, "dimensions_of_bonding": 3, "is_polar": false, "nearest_neighbours_Å": {"Mn–Cl": 2.5, "Ag–Cl": 2.54, "Ca–Cl": 2.69}, "neighbours": {"Ag": "6 Cl (2 at 2.54 and 4 at 2.69 Å) [AgCl₆ octahedron, angles 76 to 104°]", "Ca": "6 Cl (2 at 2.69, 2 at 2.71 and 2 at 2.74 Å) [CaCl₆ octahedron, angles 83 to 96°]", "Mn": "6 Cl (4 at 2.50 and 2 at 2.53 Å) [MnCl₆ octahedron, angles 83 to 97°]", "Cl1": "1 Ag at 2.54 Å and 2 Ca at 2.71 Å", "Cl2": "1 Mn at 2.53 Å and 2 Ca at 2.69 Å", "Cl3": "1 Mn at 2.50 Å, 1 Ag at 2.69 Å and 1 Ca at 2.74 Å"}, "shortest_distances_of_other_pairs_Å": {"Ca–Ca": 3.94, "Ag–Mn": 4.0}, "lowest_mixture_of_other_formulas": [{"formula": "CaCl2", "space_group": "Pbca", "share_of_atoms": 0.5, "formation_energy_eV_per_atom": -2.734, "structure_is_by_analogy": true}, {"formula": "Ag3Cl5", "space_group": "C2/m", "share_of_atoms": 0.222, "formation_energy_eV_per_atom": -0.551, "structure_is_by_analogy": true}, {"formula": "MnCl2", "space_group": "R-3m", "share_of_atoms": 0.167, "formation_energy_eV_per_atom": -1.635, "structure_is_from": "the Materials Project"}, {"formula": "MnCl3", "space_group": "P-1", "share_of_atoms": 0.111, "formation_energy_eV_per_atom": -1.253, "structure_is_by_analogy": true}], "energy_above_that_mixture_meV_per_atom": 52}, "notes_on_the_results": {"notes": ["Through its 6 Cl, Ag shares edges with 2 Mn, and corners with 8 Ca. Through its 6 Cl, Ca shares edges with 2 Ca, and corners with 4 Ag and 4 Mn. Through its 6 Cl, Mn shares edges with 2 Ag, and corners with 8 Ca.", "The CaCl₂ in the mixture lies 10 meV per atom below a measured form, which is in space group Pnnm (COD 1011280).", "Occupations of the d shells' natural orbitals, out of 1 for each spin, with U = 1.7 eV on Mn: Mn, majority 1.00 × 2, 0.99 × 2, 0.93 and minority 0.11, 0.10, 0.03 × 2, 0.02.", "The electrons with a U may settle in several states, and this is the lowest that a search found in this cell.", "Its Fermi level lies about 0.2 eV below a gap of about 3.8 eV, with 1 hole between them for every 12 atoms.", "The crystal comes out as a metal with its U, which suits insulators: a U favours moments, and an order of charges or orbitals that would open a gap can be missed."]}, "run_times": {"relaxation_and_ground_state": ["The learned potential PET-OMat, first guess at the structure, which DFT may not use (12 atoms): 6 s on 4 vCPUs (AMD EPYC).", "r²SCAN+U+rVV10 single point, 4 runs (12 atoms, spin-polarised): from 15 s (24 k-points, light settings) to 20 s (36 k-points) on 4 vCPUs (Intel Xeon), summing to 73 s.", "r²SCAN+U+rVV10 single point, 25 runs (spin-polarised): from 5 s (12 atoms, 72 k-points, light settings) to 53 s (24 atoms, 144 k-points) on 16 vCPUs, summing to 5.8 min.", "r²SCAN+U+rVV10 search for the lowest filling of the orbitals, 2 runs (12 atoms, 8 k-points, spin-polarised, light settings): 30 to 34 s each on 4 vCPUs (Intel Xeon).", "r²SCAN+U+rVV10 relaxation, 4 runs (spin-polarised): from 16 s (12 atoms, 144 k-points, 6 steps) to 40 s (24 atoms, 36 k-points, 9 steps) on 16 vCPUs, summing to 2.2 min.", "r²SCAN+U+rVV10 single point with band energies, 2 runs (12 atoms, 288 k-points, spin-polarised): 19 s (bands at 224 k-points) and 29 s (bands at 30 k-points) on 16 vCPUs.", "Together these used 2.5 vCPU-hours."]}}